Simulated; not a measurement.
{"formula": "CuSi64", "space_group": "R-3m", "property": "surface energy and work function", "of": {"face": "(1 1 -2 0)", "terminations": ["16 Si, with 16 Si at 1.92 Å and CuSi16 at 3.86 Å beneath it as cut", "16 Si, with CuSi16 at 1.94 Å beneath it as cut"]}, "method": {"name": "r²SCAN on a slab", "program": "dft", "known_error": "In our r²SCAN tests, work functions were 0.2 eV too low on average and up to 0.7 (37 faces of 16 crystals), and five elements' mean surface energies within 21% of measurement; compounds' are untested."}, "notes": ["The surface stress is rough: in our test on one face of a metal, it went from 0.8 to 1.9 N/m with the mesh and the thickness.", "The cut breaks 9.5 Si–Si (2.34 to 2.36 Å) bonds per nm², for the two new faces together.", "The slab's two sides differ, so its energy and stress are their means, and any pair of numbers is in the order of the terminations.", "The slab is bare and stoichiometric. A learned potential (PET-OMat) chose its cut and starting positions, from which r²SCAN relaxed it, with its middle held. A reconstruction may have been missed, and no other thickness was tried."], "values": {"mean_surface_energy_J_per_m2": 1.65, "work_function_eV": [4.87, 4.95], "mean_tensile_surface_stress_averaged_over_directions_N_per_m": 0.2, "outer_atoms_move_out_from_slab_middle_A": [{"Si": {"least": -0.54, "greatest": 0.2}}, {"Si": {"least": -0.51, "greatest": 0.29}}]}, "structure": {"cell": {"a": 15.425, "c": 18.892}, "sites": [["Cu", "3a", 0, 0, 0], ["Si", "6c", 0, 0, 0.186], ["Si", "6c", 0, 0, 0.3113], ["Si", "18h", 0.0831, 0.9169, 0.3538], ["Si", "18h", 0.083, 0.917, 0.4787], ["Si", "18h", 0.0839, 0.9161, 0.8535], ["Si", "18h", 0.0867, 0.9133, 0.9783], ["Si", "18h", 0.1649, 0.8351, 0.6434], ["Si", "18h", 0.1665, 0.8335, 0.5189], ["Si", "36i", 0.0003, 0.2505, 0.8119], ["Si", "36i", 0.0004, 0.2501, 0.3128]], "relaxed_in": "r²SCAN", "starting_structure": "a calculated one from the Open Quantum Materials Database", "slab": {"atoms": 130, "thickness_A": 15.4, "surface_cell": {"a": 10.91, "b": 15.43, "gamma": 90.0}}}, "ground_state": {"method": "r²SCAN", "program": "dft", "energy_above_hull_meV_per_atom": 30, "magnetic_order": "none"}, "notes_on_the_results": {"notes": ["Another cut of this face gives 1.65 J/m², as the mean of its two sides.", "The remaining notes are on the crystal's structure and ground state.", "The ground state's Fermi level lies about 0.2 eV above a gap of about 0.6 eV, with 1 electron between them for every 65 atoms."]}, "run_times": {"this_property": ["The learned potential PET-OMat, first guess at the structure, which DFT may not use (65 atoms): 8 s on 4 vCPUs (Intel Xeon).", "The learned potential PET-OMat, screening and relaxations of candidate slabs, 6 runs: from 12 s (at most 112 atoms) to 17 min (at most 200 atoms, 11 faces) on 16 vCPUs (AMD EPYC), summing to 26 min.", "r²SCAN relaxation in a fixed cell (65 atoms, 16 k-points, cell with vacuum, 6 steps): 5 s on one H100 GPU.", "r²SCAN relaxation in a fixed cell, 3 runs (130 atoms, 12 k-points, cell with vacuum): from 75 s (5 steps) to 5.9 min (7 steps) on 16 vCPUs, summing to 9.5 min.", "r²SCAN single point, 7 runs: from 30 s (65 atoms, 25 k-points, cell with vacuum) to 4.6 min (130 atoms, 20 k-points, cell with vacuum) on 16 vCPUs, summing to 19 min.", "Together these used 15 vCPU-hours and 5 s of an H100.", "These runs were for 4 cuts of its faces together."]}}